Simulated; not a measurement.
{"formula": "Mg2CdZn2S5", "space_group": "I-4m2", "property": "second-order optical susceptibility", "method": {"name": "r²SCAN perturbation theory to third order, for the electrons at low frequency with the ions held", "program": "The DFT code, with our own scripts for the figures over directions", "known_error": "In our tests on 17 crystals with gaps over 1.5 eV in r²SCAN, a main entry was typically 15% from the one measured with infrared light and at worst 3 times it, in NaNO₂, and small entries were far rougher."}, "notes": ["The response has local fields but no excitons, and keeps r²SCAN's own gap, which is about 2.8 eV on its k-mesh, though a mesh can miss the band edges.", "d is half of χ⁽²⁾, in Voigt's notation with x, y and z along a, b and c. Symmetry, and Kleinman's at low frequency, gives the entries that aren't listed, and all change sign in the inverted crystal.", "A powder's d is Kurtz and Perry's root mean square over orientations, which ignores phase matching. The largest d is a size, without its sign.", "Miller's ratio is the powder's d over the cube of the mean linear susceptibility.", "The remaining notes are on the crystal's structure and ground state.", "The gap in r²SCAN is typically 20 to 30% too narrow, by our tests."], "values": {"powder_d_pm_per_V": 5.0, "largest_d_with_pump_and_harmonic_polarised_alike_pm_per_V": 6.83, "light_polarised_for_that_d": "at θ = 55° from z and φ = 0° from x", "d_pm_per_V": {"d31": -5.91}, "refractive_indices_for_light_polarised": {"across c": 2.173, "along c": 2.155}, "miller_ratio_pm_per_V": 0.099}, "structure": {"cell": {"a": 3.943, "c": 28.148}, "sites": [["Mg", "4e", 0, 0, 0.3931], ["Cd", "2a", 0, 0, 0], ["Zn", "4e", 0, 0, 0.2041], ["S", "2c", 0, 0.5, 0.25], ["S", "4f", 0, 0.5, 0.0562], ["S", "4f", 0, 0.5, 0.6581]], "relaxed_in": "r²SCAN", "starting_structure": "a calculated one, made by putting other elements into a structure from the Materials Project or the Crystallography Open Database and relaxing it with the learned potential PET-OMat"}, "ground_state": {"method": "r²SCAN", "program": "dft", "energy_above_hull_meV_per_atom": 26, "magnetic_order": "none"}, "run_times": {"this_property": ["r²SCAN DFPT Raman tensors and χ⁽²⁾ with their ground state (10 atoms, 49 k-points, 200-point k-mesh for the density and further k-points of its own for the field's response): 1.7 min on 16 vCPUs (AMD EPYC)."]}}